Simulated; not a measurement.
{"formula": "Sc2FeRuRh4B2", "space_group": "P4/mbm", "property": "plasma frequency and Fermi velocity", "method": {"name": "r²SCAN", "program": "The DFT code and BoltzTraP2 26.3.1", "known_error": "In our tests on 28 metals, its plasma frequencies missed the measured ones by 13% in the median and were mostly too high, most of all in the magnets Fe and FeSn, at 1.7 and 2.6 times the measured."}, "notes": ["BoltzTraP2 interpolated the bands from 220 irreducible k-points. The sums over the Fermi surface are at 300 K, without spin–orbit coupling. The plasma frequency is Drude's, unscreened. All electrons are taken to have one mean free path λ, which isn't calculated. Correlations that make electrons heavier are left out.", "These are the figures of the magnetic order that is given, and can change much with that order.", "The remaining notes are on the crystal's structure and ground state.", "r²SCAN can give a metal moments that are too large, or that the real one lacks, and can choose the wrong order."], "values": {"plasma_frequency_eV": 2.86, "rms_fermi_velocity_1e5_m_per_s": 4.29, "resistivity_times_mean_free_path_1e-16_ohm_m2": 27.3, "lowest_plasma_frequency_eV": 2.49, "highest_plasma_frequency_eV": 3.49, "resistivity_times_mean_free_path_along_best_axis_1e-16_ohm_m2": 17.9, "resistivity_times_mean_free_path_along_worst_axis_1e-16_ohm_m2": 37.1, "spin_polarisation_of_current_percent": 50}, "structure": {"cell": {"a": 9.3, "c": 3.015}, "sites": [["Sc", "4g", 0.1734, 0.6734, 0], ["Fe", "2a", 0, 0, 0], ["Ru", "2c", 0, 0.5, 0.5], ["Rh", "8j", 0.0723, 0.2141, 0.5], ["B", "4g", 0.3768, 0.8768, 0]], "relaxed_in": "r²SCAN", "starting_structure": "a calculated one from the Materials Project"}, "ground_state": {"method": "r²SCAN", "program": "dft", "energy_above_hull_meV_per_atom": 0, "magnetic_order": "ferromagnetic"}, "notes_on_the_results": {"notes": ["The plasma frequency is 2.49 eV in the ab plane and 3.49 along c, with a root mean square of 2.86.", "The resistivity times λ is 37.1 × 10⁻¹⁶ Ω m² in the ab plane and 17.9 along c, with a harmonic mean of 27.3.", "The mean plasma frequency is 2.47 eV for the majority spin and 1.44 eV for the minority spin, which add in squares. In these sums the two spins have 0.18 and 0.04 states per eV and atom, with root-mean-square velocities of 4.13 and 4.87 × 10⁵ m/s. With one relaxation time, the current's spin polarisation is 50%, in favour of the majority spin."]}, "run_times": {"this_property": ["r²SCAN single point with band energies, 5 runs (20 atoms, 352 k-points, spin-polarised): from 31 s (bands at 45 k-points) to 2.0 min (bands at 220 k-points) on 16 vCPUs, summing to 6.4 min.", "BoltzTraP2, band interpolation and Boltzmann transport, 3 runs (20 atoms, 18 bands): from 3 s (45 irreducible k-points) to 4 s (220 irreducible k-points) on 4 vCPUs (AMD EPYC), summing to 10 s.", "Together these used 1.7 vCPU-hours."]}}